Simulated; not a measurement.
{"material": "amorphous Sb₂₀Ge₁₄Se₆₆", "nominal_atomic_percent": {"Ge": 14.0, "Sb": 20.0, "Se": 66.0}, "how_its_cells_were_made": "A learned potential (a NEP) cooled 6 melts of about 100 atoms (starting temperature 1200 K) at 0.7 K/ps, under 0.3 GPa, and another, PET-MAD, annealed them. VASP, in r²SCAN+rVV10 without spin, then relaxed each glass's atoms and volume at 0 K. The melts were cooled under a load, which was chosen to bring six trial glasses near their measured densities. So fast a quench leaves more disorder than a real glass has, and the composition may really crystallise or unmix.", "cell": "Number 1 of 6. One cell's values scatter about the glass's.", "atoms_in_the_cell": {"Ge": 14, "Sb": 20, "Se": 66}, "structure": {"method": "A learned potential's quench, last relaxed in r²SCAN+rVV10 by our DFT code.", "cubic_cell_side_angstrom": 14.577, "positions_angstrom": {"Ge": [[10.15, 13.51, 7.89], [10.09, 13.46, 10.93], [2.42, 7.62, 9.4], [5.52, 7.33, 8.96], [0.73, 10.39, 3.23], [1.81, 3.86, 9.03], [10.9, 10.06, 11.51], [13.08, 0.79, 0.12], [14.38, 3.06, 11.93], [9.4, 8.48, 2.44], [1.9, 13.6, 4.42], [5.66, 4.35, 3.0], [10.85, 0.15, 2.1], [3.98, 1.7, 2.6]], "Sb": [[3.38, 12.02, 10.93], [12.98, 12.51, 4.97], [8.92, 7.14, 8.43], [2.0, 9.41, 0.05], [8.43, 11.76, 1.16], [12.52, 8.16, 3.55], [6.19, 14.01, 8.57], [8.26, 2.36, 6.61], [8.99, 7.52, 13.34], [14.5, 5.94, 6.19], [7.25, 4.31, 11.71], [5.92, 12.96, 4.25], [4.74, 2.88, 7.6], [7.67, 2.7, 0.34], [12.24, 7.19, 10.39], [11.18, 4.73, 5.63], [2.18, 11.22, 7.87], [2.18, 0.76, 13.99], [0.45, 5.69, 14.09], [6.16, 8.03, 3.79]], "Se": [[12.26, 7.0, 6.94], [2.35, 7.23, 1.99], [7.17, 1.86, 9.09], [1.85, 3.85, 12.84], [5.58, 9.53, 5.92], [14.48, 2.55, 9.63], [14.27, 10.19, 5.36], [6.86, 5.49, 8.34], [11.0, 0.52, 9.45], [12.91, 4.73, 12.77], [5.21, 5.79, 4.81], [11.29, 2.15, 0.85], [2.2, 3.45, 6.79], [2.3, 1.33, 4.21], [3.85, 3.23, 10.04], [7.16, 11.26, 5.81], [1.63, 13.21, 9.44], [8.58, 14.14, 2.34], [0.46, 1.38, 1.31], [13.66, 0.79, 12.39], [3.57, 11.99, 4.96], [7.52, 4.96, 1.7], [8.7, 14.34, 6.23], [6.03, 11.41, 2.18], [0.3, 13.82, 6.19], [14.14, 6.21, 3.56], [11.17, 9.3, 9.27], [4.24, 0.34, 7.2], [8.9, 12.11, 9.4], [0.81, 12.66, 2.52], [5.01, 14.28, 11.16], [4.64, 11.19, 8.75], [13.81, 9.48, 1.65], [12.2, 13.25, 0.83], [4.18, 7.3, 10.93], [10.12, 3.69, 7.8], [9.85, 6.11, 10.68], [13.45, 3.57, 6.05], [12.3, 8.55, 12.65], [1.18, 9.61, 9.77], [3.42, 11.78, 14.42], [10.09, 2.49, 4.22], [10.07, 10.73, 2.91], [4.17, 0.01, 0.97], [11.87, 12.19, 11.82], [11.74, 0.79, 4.23], [8.7, 9.94, 12.33], [6.06, 2.09, 3.71], [6.63, 6.66, 12.71], [4.49, 8.99, 14.26], [0.76, 5.93, 9.54], [4.36, 6.87, 0.78], [11.69, 11.88, 7.13], [7.67, 8.66, 0.86], [8.55, 14.42, 12.57], [6.68, 13.07, 12.44], [5.68, 2.93, 13.29], [3.57, 3.92, 1.86], [8.61, 7.57, 4.49], [9.3, 3.83, 13.24], [1.55, 12.85, 13.38], [2.82, 9.18, 3.46], [3.68, 7.47, 7.39], [11.08, 7.05, 1.64], [7.22, 8.95, 9.18], [1.19, 7.7, 12.69]]}}, "density": {"method": "The volume that VASP's r²SCAN+rVV10 gave after the learned potential's quench.", "known_error": "It was about 4% under the measured density in 32 chalcogenide glasses and films.", "g_per_cm3": 4.64}, "thermal_conductivity": {"method": "Calculated by the harmonic theory of Allen and Feldman, in r²SCAN+rVV10 without spin, by our plane-wave PAW DFT code. That relaxed the cell's atoms again at its volume, to 0.003 eV/Å, and found its force constants by perturbation theory, at 300 eV and Γ. They were interpolated to 4×4×4 wavevectors, with the long-ranged forces of the Born charges. A mode's diffusivity sums its couplings to the others by the heat flux, and we gave that sum's delta function a Gaussian's standard deviation of 0.36 meV, which is four spacings of the lower half of the modes. The modes have Bose–Einstein statistics, and the structure is frozen at every temperature. Anharmonicity, the long free paths of sound waves, any electrons' heat and a film's interfaces are left out.", "known_error": "It usually reads low, and it failed its check on changes. For about 35 chalcogenide glasses and films at room temperature, it gave a median of about 0.75 of the measured value, and 0.6 to 1.15 for eight in ten. Most bulk selenides read about 0.7, as did Ge₂Sb₂Te₅, the best-measured film, while one laboratory's films and two Te-rich glasses mostly read high. It followed the changes among bulk Ge–Ga–Se glasses, but among like tellurides it did worse than assuming none. Other temperatures are unchecked, and many such glasses soften or crystallise below 600 K.", "at_300_k_w_per_m_k": 0.143, "along_x_y_and_z_at_300_k_w_per_m_k": [0.146, 0.15, 0.131], "by_temperature_w_per_m_k": {"100 K": 0.129, "150 K": 0.137, "200 K": 0.14, "250 K": 0.142, "300 K": 0.143, "400 K": 0.144, "500 K": 0.144, "600 K": 0.144}}, "dielectric_response": {"method": "Perturbation theory in r²SCAN+rVV10 by our DFT code, on one shifted k-point, with the ions' part from the harmonic modes at Γ. One soft mode can dominate that part in a cell.", "known_error": "These weren't checked against measurements, and defect levels in a quenched cell's gap can inflate them. In 99 chalcogenide cells the electronic constant was a median 6% above that of a method in VASP, and the static one 9%.", "electronic_dielectric_constant": 8.0, "static_dielectric_constant": 16.3, "mean_born_charges_e": {"Ge": 2.51, "Sb": 2.86, "Se": -1.4}}, "run_times": ["r²SCAN+rVV10 relaxation, perturbation theory with a field and Allen–Feldman sums in our DFT code (100 atoms): 1,082 s on 16 vCPUs (AMD EPYC)."]}